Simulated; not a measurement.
{"series": "added O (1 for each (1×1) cell), on bare fcc (110) faces of the class: metal", "what_changes": "the material, and with it the slab's cell and thickness", "about": "These values are gathered from the members' own records, and the series may have further members that aren't given here. A pair of members is compared in the methods that have both. The methods disagree on it if two put it in opposite orders, each by more than any stated margin, and it's otherwise too close to tell if one is within that margin. Signs are counted likewise. A percentage is null where the mean size is within the margin. Agreement between methods doesn't show that they're right.", "quantities": [{"quantity": "the mean energy of 1/2 O₂(g) → O(surface), in eV", "methods_and_checks": ["r²SCAN+rVV10, on the lowest structures that a search on learned potentials and DFT's relaxations found. A mean or a change counts from the starting surface. RPBE and rev-vdW-DF2 are single points on the r²SCAN+rVV10 structures and lattice, and of those only rev-vdW-DF2 has dispersion. The cell keeps the untreated lattice, so a modified layer can be strained. Energies have no zero-point, thermal or spin–orbit terms, and none is a barrier. Against measurements, r²SCAN+rVV10 overbound atoms on metals by a mean 12% of their bonds (28% for halogens), where RPBE erred by 5%, and its shifts of levels were off by 38%. Both missed our marks."], "members": [{"member": "bare Al(110), at 8.9 per nm²", "note": "Back bonds broken in the cell: 23. Added atoms that lie beneath a neighbour: 4. Atoms other than H, N, O, S and halogens that lie over 1.2 Å from the starting places that they best match: 4 Al (up to 2.2 Å; 3 lifted by over 1.5 Å, and at most 2.1).", "r²SCAN+rVV10": -4.8, "RPBE": -4.09, "rev-vdW-DF2": -4.65}, {"member": "bare Cu(110), at 11.2 per nm²", "note": "Back bonds broken in the cell: 24. Added atoms that lie beneath a neighbour: 0. Its own record lists a doubt.", "r²SCAN+rVV10": -1.87, "RPBE": -1.19, "rev-vdW-DF2": -1.69}], "agreement": {"margin": 0.03, "all methods": {"on_each_member's_sign": {"agree": 2, "disagree": 0}, "on_each_pair's_order": {"agree": 1, "disagree": 0}}, "RPBE against r²SCAN+rVV10": {"on_each_member's_sign": {"agree": 2, "disagree": 0}, "on_each_pair's_order": {"agree": 1, "disagree": 0}, "mean_difference": 0.695, "mean_absolute_difference_as_percent_of_the_mean_size": 20.8, "mean_absolute_difference_in_changes_between_members_as_percent_of_their_mean_size": 1.0}, "rev-vdW-DF2 against r²SCAN+rVV10": {"on_each_member's_sign": {"agree": 2, "disagree": 0}, "on_each_pair's_order": {"agree": 1, "disagree": 0}, "mean_difference": 0.165, "mean_absolute_difference_as_percent_of_the_mean_size": 4.9, "mean_absolute_difference_in_changes_between_members_as_percent_of_their_mean_size": 1.0}}}, {"quantity": "the change of the work function, in eV", "methods_and_checks": ["r²SCAN+rVV10, on the lowest structures that a search on learned potentials and DFT's relaxations found. A mean or a change counts from the starting surface. RPBE and rev-vdW-DF2 are single points on the r²SCAN+rVV10 structures and lattice, and of those only rev-vdW-DF2 has dispersion. The cell keeps the untreated lattice, so a modified layer can be strained. Energies have no zero-point, thermal or spin–orbit terms, and none is a barrier. Against measurements, r²SCAN+rVV10 overbound atoms on metals by a mean 12% of their bonds (28% for halogens), where RPBE erred by 5%, and its shifts of levels were off by 38%. Both missed our marks. A rebuilt layer's shift of levels depends on the structure that its search ended in, which all the methods share. In 76 such layers a second search moved it by a mean 22% (0.24 eV) in r²SCAN+rVV10, and by up to 2 eV, with a change of sign. It moved 78 plain overlayers' shifts by a mean 4%, and seven of those by 0.05 to 0.5 eV."], "members": [{"member": "bare Al(110), at 8.9 per nm²", "r²SCAN+rVV10": 0.04, "RPBE": 0.01, "rev-vdW-DF2": 0.08}, {"member": "bare Cu(110), at 11.2 per nm²", "note": "Its own record lists a doubt.", "r²SCAN+rVV10": 0.24, "RPBE": 0.24, "rev-vdW-DF2": 0.32}], "agreement": {"margin": 0.03, "all methods": {"on_each_member's_sign": {"agree": 1, "disagree": 0, "too_close_to_tell": 1}, "on_each_pair's_order": {"agree": 1, "disagree": 0}}, "RPBE against r²SCAN+rVV10": {"on_each_member's_sign": {"agree": 1, "disagree": 0, "too_close_to_tell": 1}, "on_each_pair's_order": {"agree": 1, "disagree": 0}, "mean_difference": -0.015, "mean_absolute_difference_as_percent_of_the_mean_size": 10.7, "mean_absolute_difference_in_changes_between_members_as_percent_of_their_mean_size": 15.0}, "rev-vdW-DF2 against r²SCAN+rVV10": {"on_each_member's_sign": {"agree": 2, "disagree": 0}, "on_each_pair's_order": {"agree": 1, "disagree": 0}, "mean_difference": 0.06, "mean_absolute_difference_as_percent_of_the_mean_size": 42.9, "mean_absolute_difference_in_changes_between_members_as_percent_of_their_mean_size": 20.0}}}]}